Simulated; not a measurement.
{"fragment": "TaBr5", "formula": "TaBr5", "face": "ε-TaN(10-11)", "about": "Part of a network of reactions for the thermal atomic layer deposition of TaN on itself. The slab was cut from the crystal at rev-vdW-DF2's lattice (a = 5.210, c = 2.913 Å), and is 9.2 Å thick, with its lowest 58% of atoms held and N outermost. In rev-vdW-DF2 it had the lowest surface energy of 12 endings with the film's own formula, of 4 low-index faces that aren't polar, each in its smallest cell. In rev-vdW-DF2's tests of this slab with Cl, CO and an adatom, a finer k-mesh than the energies' moved an energy of adsorption by up to 0.02 eV (0.7%), a wider cell (where the site was the same) by 0.006 eV (0.3%), and more held layers by 0.03 eV (1.1%), where the percentages are of those energies' mean size. Vibrations are taken on a rigid slab, so by the reduced mass the stretch of a bond to one of its N, other than H's, can be a quarter or more too low. The film is taken to be this form of the crystal, though it may grow in another, or be amorphous.", "method": "Plane-wave PAW DFT. rev-vdW-DF2 made the structures and vibrations, from starts that learned potentials proposed, and r²SCAN+rVV10, optB88-vdW and RPBE are single points on those structures. optB88-vdW is close kin to rev-vdW-DF2, so their agreement shows little, and RPBE has no dispersion, so it binds large fragments too weakly. A star marks what is adsorbed. Each fragment is alone in its cell on a clean face, where a film that grows is crowded and rough. Energies are electronic, with no zero-point energy unless they say so. The slab is Ta48N48, with its lowest 56 atoms held, in a cell of 1.12 nm² by 27.5 Å, with a dipole correction. Its k-mesh is 2×2 shifted for structures and 3×3 shifted for energies, which are extrapolated from a Gaussian smearing of 0.2 eV. Each energy had a search for lower electronic states. rev-vdW-DF2's also tested for a magnet, and the other methods have spin only where it found one. Free molecules and solids were relaxed in rev-vdW-DF2 too, in cells and meshes of their own, and each method has one cutoff for them and the slab. Atoms count as bonded within 1.22 times the sum of their covalent radii plus 0.1 Å, and hollows of different stacking aren't told apart. Wavenumbers are with the slab held still, so by the reduced mass the stretch of a bond to one of its atoms is too low, by up to about half where that atom is much the lighter.", "search": "The learned potential PET-MAD relaxed 112 starts, which were made by bringing the free molecule down onto the face, and as that could put its centre on the slab, 72 more that were docked. It then tried 96 changes to the lowest. Another learned potential relaxed 144 more starts. DFT relaxed 3 of the proposed structures.", "known_errors": ["Against 9 binding energies of H, O and small molecules on Ru, Rh and Ir, derived from measurements, the mean absolute error was 0.33 eV (29% of the mean size) in rev-vdW-DF2, 0.49 (43%) in r²SCAN+rVV10, 0.33 (29%) in optB88-vdW and 0.29 (25%) in RPBE. In rev-vdW-DF2, all of them were too strong. RPBE's error is mostly that of NH₃ and two alkanes, which it binds too weakly or not at all. In rev-vdW-DF2, 7 differences between them of over 0.2 eV (0.61 on average) were 25% off, and 100% had the right sign. So rev-vdW-DF2 missed our pass mark (0.2 eV and 25%, with differences under 50% off and 85% right in sign). Trends between faces are barely tested. No measured case had a halogen, a precursor or a large ligand, or was on Mo or a compound.", "In all 26 whole reactions that were checked against tabulated enthalpies (of metal halides, carbonyls and RuO₄), all four methods put the way from the gaseous precursor to the film too far uphill, by a mean 1.6 to 1.9 eV a molecule (47% to 57% of the mean size). Their spread doesn't show this error, and how it's shared among the steps is unknown.", "A random 75 early fragments were searched again, about three times as hard and from another seed. In rev-vdW-DF2 that found a state over 0.1 eV lower (3% of a mean formation energy) in 6 of them, by at most 0.8 eV. The larger ones among them had had about 50 to 65 starts on PET-MAD, where later ones have 112."], "first_starts_that_became_something_else_on_PET-MAD": {"TaBr4* + Br*": 58, "TaBr3* + 2 Br*": 31, "TaBr2* + 3 Br*": 1, "TaBr* + 4 Br*": 1}, "outcome": "No minimum was found in which it stays whole. In rev-vdW-DF2 the lowest of its starts relaxed to TaBr3* + 2 Br*.", "run_times": ["a search for a fragment's poses with the learned potential PET-MAD (102 atoms): 1,185 s on 16 vCPUs (AMD EPYC).", "relaxations with a learned potential, and not DFT (102 atoms): 15 s on one shared H100.", "rev-vdW-DF2 relaxation of a slab, 4 runs (96 to 102 atoms): 72 to 1,331 s each on 16 vCPUs (AMD EPYC, Intel Xeon).", "rev-vdW-DF2 single point on a slab, with a search for lower electronic states, 2 runs (96 atoms): 88 to 674 s each on 16 vCPUs (AMD EPYC, Intel Xeon).", "r²SCAN+rVV10 single point on a slab, with a search for lower electronic states (96 atoms): 280 s on 16 vCPUs (AMD EPYC).", "optB88-vdW single point on a slab, with a search for lower electronic states (96 atoms): 127 s on 16 vCPUs (Intel Xeon).", "RPBE single point on a slab, with a search for lower electronic states (96 atoms): 103 s on 16 vCPUs (Intel Xeon)."]}